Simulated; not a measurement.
{"formula": "TlHgO", "space_group": "C2/m", "property": "band gap", "method": {"name": "HSE06, without phonons or spin–orbit coupling, but for the values that name the coupling", "program": "dft", "known_error": "In our tests on 27 semiconductors to which it gave under 1 eV, HSE06 missed the measured gap by 0.2 eV on average."}, "notes": ["HSE06's band edges were sought on its k-mesh, at points where the ground state's bands lie at or near their edges, and where its own levels pointed to a narrower gap. So a place that symmetry doesn't fix is usually taken from those bands, and is only rough.", "The change that spin–orbit coupling makes to the gap is from HSE06 made self-consistent with it.", "Coordinates of k are in the reciprocal axes of the conventional cell."], "values": {"band_gap_eV": 0.96, "gap_type": "indirect", "valence_top_at": "near k = (1, 0.26, 0)", "conduction_bottom_at": "zone-boundary point k = (0.5, 0.5, 0)", "least_direct_gap_eV": 1.65, "least_direct_gap_at": "near k = (0.35, 0.46, 0.03)", "band_gap_with_spin_orbit_eV": 0.94, "least_direct_gap_with_spin_orbit_eV": 1.62}, "structure": {"cell": {"a": 14.622, "b": 3.594, "c": 5.257, "beta": 91.54}, "sites": [["Tl", "4i", 0.1858, 0, 0.2461], ["Hg", "4i", 0.4355, 0, 0.3304], ["O", "4i", 0.3348, 0, 0.0532]], "relaxed_in": "r²SCAN+rVV10", "starting_structure": "a calculated one from the Open Quantum Materials Database"}, "ground_state": {"method": "r²SCAN+rVV10", "program": "dft", "energy_above_hull_meV_per_atom": 33, "band_gap_eV": 0.71, "band_gap_with_spin_orbit_eV": 0.68, "magnetic_order": "none"}, "run_times": {"this_property": ["HSE06 single point with band energies, 3 runs (6 atoms): from 11 s (36 k-points, bands at 3 k-points) to 23 s (135 k-points, bands at 1 k-point) on 16 vCPUs (Intel Xeon), summing to 56 s.", "HSE06+SOC single point with band energies (6 atoms, 36 k-points, bands at 3 k-points): 39 s on 16 vCPUs (AMD EPYC).", "Together these used 25 vCPU-minutes."]}}